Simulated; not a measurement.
{"formula": "Ba2W3O10", "space_group": "C2/m", "property": "Bader charges", "method": {"name": "r²SCAN+U (U = 3 eV on W), with Bader's analysis of the density", "program": "our DFT code", "known_error": "In our tests on over 100 crystals, our DFT code's and VASP's mean charges of an element differed by 0.01 e in the median, and by about 0.3 e at most, in perchlorates, where our DFT code's match a calculation with all the electrons."}, "notes": ["Sites are numbered by element in the order of the structure's list, and are given only where an element's atoms differ by 0.05 e or more.", "A Bader charge is not an oxidation state: in a salt it's usually smaller, and in an alloy it also counts how the atoms share the space.", "Our own script averages the atoms' charges, and gives any maximum of the density on a bond between two like atoms of a non-metal or metalloid to those atoms.", "The values leave out spin–orbit coupling.", "The remaining notes are on the crystal's structure and ground state.", "The gap in r²SCAN+U may be too narrow, but a U on Mo or W can also open a gap in a crystal that is really a metal.", "The magnetic orders were compared without spin–orbit coupling, which is strong on W, and can change which is lowest.", "r²SCAN+U can choose the wrong magnetic order, or give one to a crystal that really has none.", "A U can give moments to a compound with one d electron that really has none, as it does the metal SrVO₃, and VO₂, whose ions really pair."], "caution": "The crystal's structure or ground state is in some doubt; see the notes after the results.", "structure": {"cell": {"a": 18.548, "b": 6.134, "c": 7.816, "beta": 113.06}, "sites": [["Ba", "4i", 0.1084, 0, 0.7188], ["Ba", "4i", 0.2092, 0, 0.3151], ["W", "4g", 0, 0.247, 0], ["W", "4i", 0.3153, 0, 0.9794], ["W", "4i", 0.4187, 0, 0.5289], ["O", "4e", 0.25, 0.25, 0], ["O", "4h", 0, 0.2979, 0.5], ["O", "4i", 0.0227, 0, 0.1751], ["O", "4i", 0.2703, 0, 0.7314], ["O", "4i", 0.3684, 0, 0.2528], ["O", "4i", 0.473, 0, 0.7996], ["O", "8j", 0.1039, 0.2701, 0.0191], ["O", "8j", 0.143, 0.2722, 0.4763]], "relaxed_in": "r²SCAN+U (U = 3 eV on W)", "starting_structure": "a calculated one from the Alexandria database"}, "values": {"mean_charges_e": {"Ba": 1.66, "W": 2.96, "O": -1.22}, "charges_of_unlike_sites_e": {"W1": 2.83, "W2": 2.87, "W3": 3.18, "O1": -1.3, "O2": -1.28, "O3": -1.2, "O4": -1.13, "O5": -1.27, "O6": -1.26, "O7": -1.23, "O8": -1.15}, "mean_basin_volumes_Å3": {"Ba": 22.7, "W": 9.4, "O": 13.1}}, "ground_state": {"method": "r²SCAN+U", "program": "our DFT code", "energy_above_hull_meV_per_atom": 41, "magnetic_order": "antiferromagnetic"}, "notes_on_the_results": {"notes": ["The remaining notes are on the crystal's structure and ground state.", "A U works against bonds between atoms of Mo or W, and favours moments in their place: in our tests with r²SCAN, it removed the pairs of MoO₂'s measured structure, and took the real La₂Mo₂O₇ from 9 to 67 meV per atom above the hull. Here such atoms have moments and lie near enough to bond, so those moments, the structure and any gap may be false, and the crystal may seem more stable than it is."]}, "run_times": {"this_property": ["Our DFT code, r²SCAN+U single point with Bader charges (30 atoms, 96 k-points, spin-polarised): 2.5 min on 16 vCPUs (AMD EPYC)."]}}